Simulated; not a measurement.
{"formula": "CsPtSn2", "space_group": "Cmcm", "property": "orbital make-up of the electronic states", "method": {"name": "r²SCAN, with Löwdin's projections of the states", "program": "our DFT code", "known_error": "In our tests on 61 crystals, our DFT code and VASP agreed within 0.05 eV on a centre and 1 point on a share nine times in ten, but another choice of orbitals often changes a share by 10 to 60% of itself, and typically moves a centre by 0.1 eV, or by 0.3 for an early metal's d and 0.7 for a metal's p."}, "notes": ["Our DFT code projects the states on free atoms' orbitals, made orthogonal by Löwdin's method, and our own script averages over energy, so counts and shares are approximate.", "A shell's centre is the mean energy of the middle 80% of its filled states, over all its element's atoms, and its marks are the means around their 10% and 90% points. Its count includes its share of the bonds, so a formally empty shell has one too.", "Energies are from the Fermi level, and states are counted down to −12 eV, or −17 for Cs 5p, Sn 5s and Sn 5p. A shell may have gaps between its marks, so its centre is a mean and needn't be a level. Weight in a distant band can pull a mark far out, and the centre too.", "Densities of states are of both spins, and are converged to about 5%, except beside narrow peaks and in dips. Those at the Fermi level are averaged over about 0.1 eV, so beside a steep edge they take in its tail.", "The empty d shell of Cs isn't projected on, though those of Ca, Sr and Ba are. So the other atoms' figures take in part of that weight, and can read up to about a fifth higher than they would beside one of those three.", "The rest of the states lies in shells that aren't named, such as most elements' outer s, or in no orbital, as between the atoms. Most metals' empty p shells aren't projected on, so their neighbours' counts and shares take in part of that weight.", "These states are calculated without spin–orbit coupling, which would split Cs 5p, Pt 5d and Sn 5p."], "values": {"filled_shells": {"Cs 5p": {"electrons_per_atom": 5.9, "centre_eV": -9.68, "lower_mark_eV": -10.2, "upper_mark_eV": -9.1}, "Pt 5d": {"electrons_per_atom": 9.1, "centre_eV": -3.21, "lower_mark_eV": -4.9, "upper_mark_eV": -1.7}, "Sn 5s": {"electrons_per_atom": 1.6, "centre_eV": -6.9, "lower_mark_eV": -9.8, "upper_mark_eV": -1.8}, "Sn 5p": {"electrons_per_atom": 2.7, "centre_eV": -2.71, "lower_mark_eV": -7.2, "upper_mark_eV": -0.4}}, "states_at_the_fermi_level_per_eV_per_atom": 0.43, "mean_states_per_eV_per_atom_in_ranges_from_the_fermi_level": {"−1.5 to 0 eV": 0.54, "−0.3 to 0 eV": 0.45, "0 to 0.3 eV": 0.45, "0 to 1.5 eV": 0.31}, "shares_at_the_fermi_level_percent": {"Sn 5p": 69, "Pt 5d": 16, "Sn 5s": 5, "the rest": 10}, "states_at_the_fermi_level_per_eV_per_atom_of_its_element": {"Pt 5d": 0.28, "Sn 5s": 0.045, "Sn 5p": 0.6}}, "structure": {"cell": {"a": 4.394, "b": 14.678, "c": 7.796}, "sites": [["Cs", "4c", 0, 0.0374, 0.25], ["Pt", "4c", 0, 0.7723, 0.25], ["Sn", "8f", 0, 0.3214, 0.0527]], "relaxed_in": "r²SCAN", "starting_structure": "a calculated one from the Alexandria database"}, "ground_state": {"method": "r²SCAN", "program": "our DFT code", "energy_above_hull_meV_per_atom": 30, "magnetic_order": "none"}, "notes_on_the_results": {"notes": ["Within 1.5 eV of the Fermi level the density of states, per eV and atom and averaged over about 0.1 eV, is highest (0.63) at −1.10 eV. Within 1.5 eV of the Fermi level it is lowest (0.23) at +0.65 eV."]}, "run_times": {"this_property": ["Our DFT code, r²SCAN single point with density of states (8 atoms, 405 k-points, 2,304-point k-mesh for the density of states): 23 s on 16 vCPUs (AMD EPYC)."]}}